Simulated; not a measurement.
{"formula": "La4CuO7", "space_group": "C2/m", "property": "dielectric response", "method": {"name": "r²SCAN finite displacements for the vibrations and the Born charges, by forces and Berry phases, and HSE06 perturbation theory for the electronic permittivity, at 0 K, in its magnetic order and averaged over that order's domains", "program": "dft", "known_error": "In our tests of this method on magnetic insulators in which HSE06 gave a value, most of them with a U, the electronic permittivity was typically 5% from the measured one (12 crystals, whose mean errors reached 10%), and the static one typically 7% (15, many measured at room temperature, whose mean errors reached 21%)."}, "notes": ["Perturbation theory here doesn't take r²SCAN with spin, so the electronic permittivity is HSE06's, on the same structure.", "The indices and the reflectance, at normal incidence, hold well below the gap and above the vibrations, and the polarisability is by Clausius and Mossotti's relation. A single permittivity is a mean over directions, and the single index and the reflectance follow from the mean electronic permittivity. The principal indices are listed lowest first, and the birefringence is their spread.", "Tensors have x along a and y in the plane of a and b, and a Born tensor is that of the atom at its site's listed position, with a row for each direction of the field. An element's sites are numbered in the structure's order.", "The listed frequencies are harmonic, at Γ and transverse, with each degenerate set given once. Stability away from Γ wasn't calculated.", "The remaining notes are on the crystal's structure and ground state.", "r²SCAN can choose the wrong magnetic order, or give one to a crystal that really has none."], "caution": "Some of these results are doubtful; see the notes after them.", "values": {"static_permittivity": 22.3, "electronic_permittivity": 4.5, "ionic_permittivity": 17.8, "refractive_index": 2.12, "principal_refractive_indices": [2.025, 2.108, 2.226], "birefringence": 0.201, "reflectance_below_the_gap": 0.129, "electronic_polarisability_Å3_per_formula_unit": 23.4, "static_permittivity_tensor": [[18.8, 0, -3.1], [0, 22.4, 0], [-3.1, 0, 25.6]], "electronic_permittivity_tensor": [[4.41, 0, -0.1], [0, 4.96, 0], [-0.1, 0, 4.14]], "born_charges_e": [{"site": "La1", "mean": 4.18, "tensor": [[4.19, 0, 0.09], [0, 4.41, 0], [-0.09, 0, 3.94]]}, {"site": "La2", "mean": 4.14, "tensor": [[4.22, 0, 0.05], [0, 4.03, 0], [0.2, 0, 4.19]]}, {"site": "Cu", "mean": 1.61, "tensor": [[1.64, 0, -0.67], [0, 2.72, 0], [-0.55, 0, 0.46]]}, {"site": "O1", "mean": -2.39, "tensor": [[-2.21, 0, -0.32], [0, -3.21, 0], [-0.36, 0, -1.74]]}, {"site": "O2", "mean": -2.39, "tensor": [[-2.73, 0, 0.18], [0, -2.34, 0], [0.16, 0, -2.11]]}, {"site": "O3", "mean": -2.74, "tensor": [[-2.54, 0, 0.28], [0, -2.8, 0], [0.3, 0, -2.87]]}, {"site": "O4", "mean": -2.8, "tensor": [[-2.84, 0, -0.1], [0, -3.06, 0], [-0.12, 0, -2.5]]}], "infrared_active_frequencies_cm-1": [101, 108, 129, 142, 170, 189, 225, 255, 271, 277, 322, 337, 374, 387, 440, 443, 469, 524], "permittivity_that_each_adds": [0.45, 4.59, 0.26, 1.46, 0.72, 0.4, 1.22, 2.12, 1.3, 3.29, 0.35, 0.51, 0.31, 0.05, 0.21, 0.35, 0.08, 0.1], "other_optical_frequencies_cm-1": [82, 101, 119, 124, 161, 185, 222, 279, 298, 326, 336, 408, 419, 490, 525], "highest_polar_longitudinal_frequency_cm-1": 605}, "structure": {"cell": {"a": 13.371, "b": 4.047, "c": 9.22, "beta": 133.11}, "sites": [["La", "4i", 0.2551, 0, 0.8481], ["La", "4i", 0.4176, 0, 0.6185], ["Cu", "2a", 0, 0, 0], ["O", "2b", 0, 0.5, 0], ["O", "4i", 0.0823, 0, 0.8941], ["O", "4i", 0.2046, 0, 0.5559], ["O", "4i", 0.3669, 0, 0.2988]], "relaxed_in": "r²SCAN", "starting_structure": "a calculated one, made by putting other elements into a structure from the Materials Project or the Crystallography Open Database and relaxing it with the learned potential PET-OMat"}, "ground_state": {"method": "r²SCAN", "program": "dft", "energy_above_hull_meV_per_atom": 0, "magnetic_order": "antiferromagnetic"}, "notes_on_the_results": {"notes": ["Of the 17.8 that the ions add to the mean permittivity, 4.59 comes from the vibration at 108 cm⁻¹ (kinetic energy 48% Cu, 30% O and 22% La), 3.29 from that at 277 cm⁻¹ (71% O and 26% Cu) and 2.12 from that at 255 cm⁻¹ (90% O). The lowest vibration that adds 0.1 or more is at 101 cm⁻¹ (82% La), and adds 0.45. The polar vibrations' mean frequency, weighted by what each adds and taken over inverse squares, is 160 cm⁻¹.", "The lowest optical vibration's kinetic energy is 96% La, and the highest one's 96% O.", "Where the gap without exact exchange is narrow or closed, as it is here, HSE06's electronic permittivity can be far off.", "Whether it has a gap depends on its magnetic state, since it is a metal in at least one other that was tried.", "The structure's symmetry forbids piezoelectricity.", "For comparison, the crystal was relaxed again and calculated wholly in PBEsol, with a U of 7 eV on Cu. Its volume there is 2.4% smaller. That gives a mean electronic permittivity of 6.26 and a static one of 23.6, with the lowest vibration at 84 cm⁻¹. That relaxation, and any run in PBEsol with phonons or Berry phases, count in this record's times, but not in its values.", "The remaining notes are on the crystal's structure and ground state.", "Without a U, the gap in r²SCAN of a compound with moments on an open d shell can be several times too narrow."]}, "run_times": {"this_property": ["r²SCAN finite-difference Γ-point phonons with their ground state (24 atoms, 75 k-points, spin-polarised): 67 min on 16 vCPUs (AMD EPYC).", "r²SCAN single point with Berry-phase polarisation, 37 runs (24 atoms, 180 k-points, spin-polarised): 4.1 to 8.1 min each on 16 vCPUs (AMD EPYC), summing to 4.0 h.", "HSE06 single point (24 atoms, 36 k-points, spin-polarised): 33 min on 16 vCPUs (Intel Xeon).", "HSE06 DFPT permittivity and Born charges with their ground state (24 atoms, 36 k-points, spin-polarised): 39 min on 32 vCPUs (AMD EPYC).", "PBEsol+U single point, 3 runs (24 atoms, spin-polarised): from 20 s (36 k-points) to 87 s (112 k-points) on 16 vCPUs, summing to 2.5 min.", "PBEsol+U single point, 2 runs (24 atoms, 18 k-points, spin-polarised, light settings): 8 s each on 4 vCPUs (AMD EPYC).", "PBEsol+U search for the lowest filling of the orbitals, 2 runs (24 atoms, spin-polarised, light settings): 6 s (8 k-points) and 6 s (12 k-points) on 4 vCPUs (AMD EPYC).", "PBEsol+U relaxation (24 atoms, 36 k-points, spin-polarised, 8 steps): 77 s on 16 vCPUs (AMD EPYC).", "PBEsol+U single point with band energies, 3 runs (24 atoms, 112 k-points, spin-polarised): from 48 s (bands at 15 k-points) to 55 s (bands at 77 k-points) on 16 vCPUs, summing to 2.6 min.", "PBEsol+U DFPT Γ-point phonons, permittivity and Born charges with their ground state (24 atoms, 75 k-points, 384-point k-mesh for the field's response in a reduced basis, spin-polarised): 26 min on 32 vCPUs (AMD EPYC).", "Together these used 127 vCPU-hours."]}}